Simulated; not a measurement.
{"fragment": "N(CH3)2", "formula": "C2H6N", "covered_by": "O*, 16 in the cell, or 11.8 a nm²", "face": "Mo₃Si(110)", "about": "Part of a network of reactions for the thermal atomic layer deposition of Mo3Si on itself. The slab was cut from the crystal at rev-vdW-DF2's lattice (a = 4.891 Å), and is 6.7 Å thick, with its lowest 44% of atoms held and Si outermost. In rev-vdW-DF2 it had the lowest surface energy of 15 endings of 5 low-index faces that aren't polar, each in its smallest cell, at chemical potentials midway between those of the film's equilibria with its two neighbouring solids. In rev-vdW-DF2's tests of this slab with Cl, CO and an adatom, a finer k-mesh than the energies' moved an energy of adsorption by up to 0.008 eV (0.5%), a wider cell (where the site was the same) by 0.005 eV (0.3%), and more held layers by 0.05 eV (3.1%), where the percentages are of those energies' mean size.", "method": "Plane-wave PAW DFT in our DFT code. rev-vdW-DF2 made the structures and vibrations, from starts that learned potentials proposed, and r²SCAN+rVV10, optB88-vdW and RPBE are single points on those structures. optB88-vdW is close kin to rev-vdW-DF2, so their agreement shows little. RPBE has no dispersion, so it binds large fragments too weakly, to the slab and to each other. A star marks what is adsorbed. Energies are electronic, with no zero-point energy unless they say so. PET-MAD ran with D3 dispersion. The slab is Mo48Si24, with its lowest 32 atoms held, in a cell of 1.35 nm² by 25 Å, with a dipole correction. Its k-mesh is 2×2 shifted for structures and 3×3 shifted for energies, which are extrapolated from a Gaussian smearing of 0.2 eV. Each energy had a search for lower electronic states. rev-vdW-DF2's also tested for a magnet, and the other methods have spin only where it found one. In a bond or a structure the slab's atoms are marked (s) and the layer's (l), and z is from the slab's highest atom under the layer alone. Atoms count as bonded within 1.22 times the sum of their covalent radii plus 0.1 Å, and hollows of different stacking aren't told apart. Wavenumbers are with the slab held still, so by the reduced mass the stretch of a bond to one of its atoms is too low, by up to about half where that atom is much the lighter. The layer is held still too, so the stretch of a heavy atom's bond to one of its light atoms can be several times too low. The layer's copies are spectators, and whatever the equation names is added to them. Every structure has that same count, which stay whole on the slab but are arranged anew, and its energy is taken against the layer alone, as its own search arranged it, which needn't be the lowest way. What is added can squeeze the spectators into the rest of a small cell, which can cost more than on a wide face at this coverage. Only a metal atom that is added, bare or in a complex, may bond to spectators, and not if one of its ligands is their like. Any other bond to one counts as another species, and so as another step. Whether such a layer would form, or last at a process's temperature, isn't tested here.", "the_layer_alone_in_rev-vdW-DF2": {"copies_by_their_bonds": {"O to 2 Mo and 1 Si": 14, "O to 2 Si": 2}, "it_rebuilds_the_face": "It moves atoms of the slab by up to about 1.1 Å."}, "known_errors": ["Against 9 binding energies of H, O and small molecules on Ru, Rh and Ir, derived from measurements, the mean absolute error was 0.33 eV (29% of the mean size) in rev-vdW-DF2, 0.49 (43%) in r²SCAN+rVV10, 0.33 (29%) in optB88-vdW and 0.29 (25%) in RPBE. In rev-vdW-DF2, all of them were too strong. RPBE's error is mostly that of NH₃ and two alkanes, which it binds too weakly or not at all. In rev-vdW-DF2, 7 differences between them of over 0.2 eV (0.61 on average) were 25% off, and 100% had the right sign. So rev-vdW-DF2 missed our pass mark (0.2 eV and 25%, with differences under 50% off and 85% right in sign). Trends between faces are barely tested. No measured case had a halogen, a precursor or a large ligand, or was on Mo or a compound.", "That check is of clean faces. Among spectators only two values were checked, water's binding among O on Ru and CO's barrier to burning among O on Rh (with 0.44 of a layer, against the measured 0.5), and the mean absolute error was 0.18 eV (20% of the mean size) in rev-vdW-DF2, 0.33 (37%) in r²SCAN+rVV10, 0.18 (21%) in optB88-vdW and 0.27 (30%) in RPBE. These are too few for a pass.", "A lower arrangement may exist. A fragment that is no step's reactant has seldom had such a start.", "Of 161 random states and tops on covered faces, a search twice as long from another seed found one lower by over 0.1 eV for 29 (18%), by 1.12 eV at most, and only a higher one for 25. It found one for 1 of the 2 that had none.", "In 14 random cases with no spin in the narrower cells, VASP's r²SCAN+rVV10 gave the saddles' heights over their two ends within 0.008 eV of this program's on average (1.0% of their mean size), and 0.04 eV at worst."], "search": "The learned potential PET-MAD relaxed 120 starts, and then 64 changes to the lowest. Some were set aside, as it broke up (7 starts). Another learned potential relaxed the lowest again. DFT relaxed 5 of the proposed structures.", "reaction": "2 CH4(g) + NH3(g) → N(CH3)2* + 2.5 H2(g)", "its_energy_eV": {"covered": {"rev-vdW-DF2": 0.72, "r²SCAN+rVV10": 0.93, "optB88-vdW": 0.48, "RPBE": 1.97, "range": "1.49 eV, 145% of their mean size (0.45 eV without RPBE)", "signs": "agree"}, "clean": {"rev-vdW-DF2": 0.97, "r²SCAN+rVV10": 1.2, "optB88-vdW": 0.92, "RPBE": 2.16}}, "rise_from_the_clean_face_eV": {"rev-vdW-DF2": -0.25, "r²SCAN+rVV10": -0.27, "optB88-vdW": -0.44, "RPBE": -0.19, "range": "0.25 eV, 87% of their mean size (0.19 eV without RPBE)", "signs": "agree"}, "in_rev-vdW-DF2": {"bonded": "N to 1 Si", "bonded_on_the_clean_face": "N to 1 Mo and 1 Si", "bonds_to_the_slab_Å": {"N5–Si(s)": [1.7]}, "own_bonds_Å": {"C1–H2": 1.1, "C1–H3": 1.1, "C1–H4": 1.09, "C1–N5": 1.46, "N5–C6": 1.46, "C6–H7": 1.1, "C6–H8": 1.1, "C6–H9": 1.09}, "bader_charge_e": -0.61, "bader_charges_e": {"C1": 0.34, "H2": 0.01, "H3": 0.02, "H4": 0.04, "N5": -1.44, "C6": 0.35, "H7": 0.01, "H8": 0.01, "H9": 0.05}, "work_function_eV": {"the_layer_alone": 5.89, "with_it": 5.33}, "to_the_nearest_spectators_Å": ["H9–O(l) 2.24", "H3–O(l) 2.63", "N5–O(l) 2.68"], "structure_Å": "C1 0.00 0.00 2.78; H2 0.58 -0.04 3.72; H3 -1.07 -0.06 3.03; H4 0.20 0.96 2.30; N5 0.39 -1.12 1.93; C6 0.13 -2.41 2.54; H7 -0.95 -2.54 2.74; H8 0.67 -2.47 3.50; H9 0.47 -3.23 1.89; Si(s) 0.89 -0.89 0.32; O(l) 0.72 -4.17 -0.13; O(l) -2.71 -0.37 1.00; O(l) 1.37 0.71 0.23"}, "notes_on_the_results": {"doubts": ["N(CH3)2*, with the layer, moves an atom of the slab by about 1.13 Å, so it doesn't simply lie on the face as that was cut."]}, "run_times": ["a search for a fragment's layers with the learned potential PET-MAD (104 atoms): 3,660 s on 16 vCPUs (AMD EPYC).", "anneals by molecular dynamics, and relaxations with a learned potential, and not DFT (88 atoms): 90 s on one shared H100.", "relaxations with a learned potential, and not DFT, 2 runs (88 to 97 atoms): 2 s each on one shared H100.", "rev-vdW-DF2 relaxation of a slab in our DFT code, 10 runs (88 to 97 atoms): 62 to 349 s each on 16 vCPUs (AMD EPYC, Intel Xeon).", "rev-vdW-DF2 single point on a slab in our DFT code, with a search for lower electronic states, 4 runs (88 to 97 atoms): 37 to 503 s each on 16 vCPUs (AMD EPYC).", "a search for a fragment's poses with the learned potential PET-MAD (81 atoms): 355 s on 16 vCPUs (AMD EPYC).", "a search for a fragment's poses among spectators with the learned potential PET-MAD (97 atoms): 645 s on 16 vCPUs (Intel Xeon).", "r²SCAN+rVV10 single point on a slab in our DFT code, with a search for lower electronic states, 2 runs (88 to 97 atoms): 389 to 454 s each on 16 vCPUs (Intel Xeon).", "optB88-vdW single point on a slab in our DFT code, with a search for lower electronic states, 2 runs (88 to 97 atoms): 67 to 113 s each on 16 vCPUs (AMD EPYC, Intel Xeon).", "RPBE single point on a slab in our DFT code, with a search for lower electronic states, 2 runs (88 to 97 atoms): 51 to 70 s each on 16 vCPUs (AMD EPYC).", "rev-vdW-DF2 force constants of an adsorbate by finite differences in our DFT code, 2 runs (97 atoms): 587 to 1,563 s each on 16 vCPUs (Intel Xeon)."]}